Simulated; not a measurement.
{"formula": "HfRhPtAu", "space_group": "I-4m2", "property": "orbital make-up of the electronic states", "method": {"name": "r²SCAN, with Löwdin's projections of the states", "program": "our DFT code", "known_error": "In our tests on 61 crystals, our DFT code and VASP agreed within 0.05 eV on a centre and 1 point on a share nine times in ten, but another choice of orbitals often changes a share by 10 to 60% of itself, and typically moves a centre by 0.1 eV, or by 0.3 for an early metal's d and 0.7 for a metal's p."}, "notes": ["Our DFT code projects the states on free atoms' orbitals, made orthogonal by Löwdin's method, and our own script averages over energy, so counts and shares are approximate.", "A shell's centre is the mean energy of the middle 80% of its filled states, over all its element's atoms, and its marks are the means around their 10% and 90% points. Its count includes its share of the bonds, so a formally empty shell has one too.", "Energies are from the Fermi level, and states are counted down to −12 eV, or −17 for Hf 5d. A shell may have gaps between its marks, so its centre is a mean and needn't be a level. Weight in a distant band can pull a mark far out, and the centre too.", "Densities of states are of both spins, and are converged to about 5%, except beside narrow peaks and in dips. Those at the Fermi level are averaged over about 0.1 eV, so beside a steep edge they take in its tail.", "The rest of the states lies in shells that aren't named, such as most elements' outer s, or in no orbital, as between the atoms. Most metals' empty p shells aren't projected on, so their neighbours' counts and shares take in part of that weight.", "These states are calculated without spin–orbit coupling, which would split Au 5d, Hf 5d and Pt 5d."], "values": {"filled_shells": {"Hf 5d": {"electrons_per_atom": 2.9, "centre_eV": -3.12, "lower_mark_eV": -6.2, "upper_mark_eV": -0.6}, "Rh 4d": {"electrons_per_atom": 8.4, "centre_eV": -2.06, "lower_mark_eV": -4.8, "upper_mark_eV": -0.7}, "Pt 5d": {"electrons_per_atom": 9.0, "centre_eV": -3.38, "lower_mark_eV": -5.7, "upper_mark_eV": -1.3}, "Au 5d": {"electrons_per_atom": 9.6, "centre_eV": -5.01, "lower_mark_eV": -6.2, "upper_mark_eV": -2.2}}, "states_at_the_fermi_level_per_eV_per_atom": 0.38, "mean_states_per_eV_per_atom_in_ranges_from_the_fermi_level": {"−1.5 to 0 eV": 1.12, "−0.3 to 0 eV": 0.4, "0 to 0.3 eV": 0.37, "0 to 1.5 eV": 0.3}, "shares_at_the_fermi_level_percent": {"Rh 4d": 30, "Hf 5d": 25, "Pt 5d": 13, "Au 5d": 6, "the rest": 26}, "states_at_the_fermi_level_per_eV_per_atom_of_its_element": {"Hf 5d": 0.38, "Rh 4d": 0.45, "Pt 5d": 0.2, "Au 5d": 0.089}}, "structure": {"cell": {"a": 4.106, "c": 7.762}, "sites": [["Hf", "2a", 0, 0, 0], ["Rh", "2c", 0, 0.5, 0.25], ["Pt", "2d", 0, 0.5, 0.75], ["Au", "2b", 0, 0, 0.5]], "relaxed_in": "r²SCAN", "starting_structure": "a calculated one from the Alexandria database"}, "ground_state": {"method": "r²SCAN", "program": "our DFT code", "energy_above_hull_meV_per_atom": 53, "magnetic_order": "none"}, "notes_on_the_results": {"notes": ["Within 1.5 eV of the Fermi level the density of states, per eV and atom and averaged over about 0.1 eV, is highest (1.76) at −1.40 eV. It stays above half of that from −1.68 to −0.48 eV, which reaches beyond those 1.5 eV. Within 1.5 eV of the Fermi level it is lowest (0.22) at +1.45 eV."]}, "run_times": {"this_property": ["Our DFT code, r²SCAN single point with density of states (4 atoms, 10×10×10 k-mesh, 18×18×18 k-mesh for the density of states): 44 s on 4 vCPUs (AMD EPYC)."]}}